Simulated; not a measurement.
{"formula": "YScZr2", "space_group": "Amm2", "property": "optical response and colour of a metal", "method": {"name": "r²SCAN", "program": "dft", "known_error": "In our tests on 21 metals, its reflectance near 633 nm missed the measured one by 4 percentage points in the median, but by 19 to 28 in copper, TiN and AuAl₂, and in an earlier test by 38 in VN."}, "notes": ["The spectrum is that of independent particles, without local fields or spin–orbit coupling. The free electrons' damping isn't calculated, but taken as 0.1 eV. The transitions between bands are smeared by 0.1 eV, and their lifetimes, which would smooth peaks and dips, are left out.", "A reflectance is a flat surface's at normal incidence, and the colour is that of its mirror reflection in daylight. They and ε are means over polarisations. The film is free-standing and has that mean ε, and the sunlight is AM1.5G. The sphere is far smaller than the wavelength, and a value for a range is a mean over photon energy.", "The lowest plasmon is taken as the first energy at which ε₁ rises through zero with an ε₂ under 2, or under 5 if that zero is sharp. The strongest peak of energy loss can lie far higher. Over 8 eV ε₁ often grazes zero, so the plasmon can be many eV wide, and another zero could have counted. Its energy hasn't been tested against measurement."], "structure": {"cell": {"a": 5.124, "b": 3.302, "c": 12.212}, "sites": [["Y", "2a", 0, 0, 0], ["Sc", "2b", 0.5, 0, 0.3526], ["Zr", "2a", 0, 0, 0.7344], ["Zr", "2b", 0.5, 0, 0.6314]], "relaxed_in": "r²SCAN", "starting_structure": "a calculated one from the Alexandria database"}, "values": {"unscreened_plasma_energy_of_free_electrons_eV": 3.25, "least_unscreened_plasma_energy_over_polarisations_eV": 2.97, "polarisation_of_plasmon_and_onset": "along b", "lowest_plasmon_eV": 13.76, "interband_onset_eV": null, "reflectance_percent": {"450 nm": 60, "550 nm": 61, "633 nm": 59, "650 nm": 57}, "permittivity_at_633_nm": {"ε1": 3.0, "ε2": 31}, "interband_ε2": {"0.5 eV": 29, "0.75 eV": 28, "1 eV": 29, "1.25 eV": 31, "1.5 eV": 30, "2 eV": 31, "3 eV": 13, "5 eV": 4.9}, "colour_CIELAB": {"L*": 82, "a*": -1, "b*": 1, "C*": 1}, "sunlight_absorbed_by_an_opaque_piece_percent": 42, "daylight_through_a_10_nm_film_percent": 17, "width_of_hyperbolic_range_eV": 0.0, "absorption_of_a_small_sphere_in_water_um2_per_um3": {"400 to 700 nm": 13, "700 to 1350 nm": 4.2}, "mean_interband_ε2_from_800_to_2500_nm": 30}, "ground_state": {"method": "r²SCAN", "program": "dft", "energy_above_hull_meV_per_atom": 60, "magnetic_order": "none"}, "notes_on_the_results": {"notes": ["The free electrons' plasma energy is 3.25 eV (3.2 along a, 3.6 along b and 3.0 along c). The plasmon is given for light polarised along b, where the crystal conducts best. That polarisation's ε₁ first rises through zero at 0.87 eV, but with an ε₂ of 22 that is too damped to count as a plasmon. The lowest zero that is sharp, or has little loss, is the plasmon at 13.76 eV.", "For light polarised along b, the ε₂ of the transitions between bands is already over 1 at 0.3 eV, the lowest energy that is looked at, so no onset is given. A clear window, in which it stays under 1 just above the plasmon, is looked for only where the plasmon lies under 5 eV.", "At 633 nm, by axis, ε is −0.39 + 37i along a, 7.8 + 25i along b and 1.6 + 30i along c. Depending on the polarisation, it reflects 63% along a, 53% along b and 59% along c, a contrast of 10 points.", "The absorption of a small sphere of it in water has no strong, clear peak between 0.5 and 5 eV, but rises to 107 μm² per μm³ by 5 eV. The sphere's plasmon needs ε₁ near −3.5 and a small ε₂.", "From 0.42 eV to 0.87 eV, ε₁ is negative for one polarisation and positive for another, and that is the widest of several such stretches. But to count as hyperbolic it has to be larger in size than ε₂ in both, and no such range is 0.05 eV wide. Within that stretch it comes nearest at 0.55 eV, where ε is −5.9 + 31i along a, −15 + 36i along b and 14 + 43i along c."]}, "run_times": {"this_property": ["r²SCAN single point with independent-particle optics (4 atoms, 648 k-points, 324-point k-mesh for the optics, 74 bands, k·p interpolation between the k-points): 29 s on 4 vCPUs (AMD EPYC)."]}}